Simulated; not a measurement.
{"reaction": "[TiOCl₃(OH)]²⁻ + Cl⁻ + H⁺ ⇌ [TiOCl₄(H₂O)]²⁻", "what": "Exchange of hydroxide, oxide or water for Cl⁻, and a proton, to give Ti(IV) with 4 × chloride, at a net charge of −2", "ligand": {"name": "chloride", "as_a_neutral_molecule": "HCl", "SMILES_without_its_movable_protons,_and_with_its_donors_numbered": "[Cl-:1]"}, "about": "An equilibrium in water at 25 °C and infinite dilution, of the sort that decides what wet etches, cleans and polishes dissolve and keep in solution. A complex here has one central atom, and is given in its lowest form found, with whatever number of bound waters that has. Ions and ligands are crossed to fill series, so many of these species would really precipitate, polymerise or react further, or form too slowly to be seen, and none of that is considered.", "series": ["Exchange of hydroxide, oxide or water for Cl⁻, and a proton, to give M(IV) with 4 × chloride, at a net charge of −2", "Exchange of hydroxide, oxide or water for L, with a charge of −1, and a proton, to give Ti(IV) with 4 × L, at a net charge of −2", "Exchange of hydroxide, oxide or water for Cl⁻, and a proton, to give Ti(IV) with n × chloride, at a net charge of −2", "Exchange of hydroxide, oxide or water for Cl⁻, and a proton, to give Ti(IV) with 4 × chloride, at a net charge of q"], "method": {"solvent": "There are two models of the water, both inside a continuum. The fuller one gives each solute 12 explicit outer waters, beyond any that are bound to its centre. The other has no outer waters. The continuum has no hydrogen bonds, and hydrates small or highly charged ions too weakly, so without outer waters a reaction that neutralises charge is often too favourable by many powers of ten.", "structures": "The learned potential OrbMol-v2, with a cheap continuum and corrections from DFT, searched the number of bound waters, the donors, the protons' places, the shape and the conformation. The lowest forms were then relaxed in B3LYP-D4 by PySCF, in C-PCM water with SMD's radii, with def2-SVP on H to F, def2-TZVP on heavier atoms (less the main groups' f functions), and diffuse functions on N, chalcogens and halogens. They were ranked by their free energy in ωB97M-V, the main method, less 8 kJ/mol for each bound water, which is our estimate of its gain from outer waters. The lowest was given outer waters, as were any close second and any likely form with one or two more bound waters, which may last only among outer ones. The lowest of those was then taken, by that method and the potential's vibrations, or by DFT's own where those were in doubt. It's used in every method. The model with no outer waters uses the form from which that cluster was begun, which needn't be its own lowest. Except under its clusters, a species is described below as it is with no outer waters.", "outer_waters": "The learned potential searched about 250 arrangements of the outer waters on that form, and B3LYP-D4 relaxed the whole of the likeliest cluster in which the solute keeps its protons and ligands. Its vibrations are from one-sided differences of DFT's forces, less the potential's estimate of their anharmonic error. A solute X has the chemical potential of X(H₂O)₁₂, less that of (H₂O)₁₂ at a twelfth of the liquid's concentration. One minimum so stands for the liquid's many arrangements. Bound waters may come off as it relaxes, which leaves more than 12 outer ones, and those further ones are subtracted at water's own chemical potential. The solute's conformation isn't searched again among the waters, so it may keep an inner hydrogen bond that they would really open. A free ligand, or an ion with only water's ligands, usually has the mean of two or three independent searches. Any CCSD(T) value with outer waters is ωB97M-V's, plus what CCSD(T) changes in the reaction without them, in which each proton is for this counted as H₃O⁺ less H₂O. There is none if a species has another form among the waters.", "free_energies": "All methods share the terms for nuclear motion: a rigid rotor with B3LYP-D4's unscaled harmonic vibrations, from differences of its forces, with Grimme's free-rotor entropy for modes under about 100 cm⁻¹. Small imaginary wavenumbers, which waters' nearly free turns often give, count as real. The terms include the spin's multiplicity and the symmetry number, which for a complex and its clusters is that of its donors on the nearest ideal polyhedron, halved if it's chiral and its ligand isn't. A linear complex has the whole molecule's, if that is larger. Other forms, conformers and orbital degeneracy aren't counted. Solutes are at 1 mol/L, and water is the pure liquid.", "stand_ins": "So it searched again, with a closed-shell element standing in for the centre, for the forms and outer waters of [TiOCl₃(OH)]²⁻, and for the forms and outer waters of [TiOCl₄]²⁻. DFT relaxed both results with the real element, and the second was taken if it was clearly lower or a new form.", "energies": "Final energies are single points by PySCF, in the def2-TZVPD basis with density fitting, in SMD's continuum of water at 25 °C, with SMD18's radii for Br and I and at least 2 Å for each metal. Elements past Kr have def2's scalar-relativistic core potentials, and there is no other relativity, no spin–orbit coupling and no counterpoise correction. The second continuum is C-PCM, with 1.2 times the van der Waals radii (1.32 Å for H, and at least 2.4 Å for metals) and no surface tensions. The values in a vacuum are on the same structures. There most ions with two or more negative charges don't bind their last electrons, which only the basis holds in. CCSD(T) is a composite estimate of its basis limit in a vacuum, with ωB97M-V's solvation energy added: Hartree–Fock in quadruple zeta, MP2's correlation extrapolated from triple and quadruple zeta (both by PySCF), and Psi4's DLPNO-CCSD(T) less its local MP2 in triple zeta, with its normal cut-offs, but for a tight one on pairs and looser ones on triples. The bases are jun-cc-pV(n+d)Z for H, B to F and Al to Cl, cc-pwCVnZ for the d block, and aug-cc-pwCVnZ less its highest diffuse shell for the heavier p block, with core potentials from Cu on. The d block's outer cores and the heavier p block's d shells are correlated, and other cores are frozen. On 14 small reactions of ours, the local approximation was 0.014 eV (0.6% of their mean size) from canonical CCSD(T) on average, and at most 0.04 eV (3%), and bound every complex a little too weakly. The local approximation can err more for a metal's oxo ions than for other species. On seven such reactions it was within 0.04 eV of canonical CCSD(T) for four, and off by 1.0, 2.2 and 2.3 powers of ten for the rest, the last being for HMnO₄'s pKa with no outer waters, which it puts at −2.0 against the canonical −4.3 (about 50% off).", "water": "With outer waters, a water molecule's chemical potential is the step from (H₂O)₁₂ to (H₂O)₁₃, by the means of about 16 searches of each. Without them, it's that of one molecule in the continuum, at 55.34 mol/L.", "protons": "With outer waters, the proton's chemical potential is calculated, as the step from (H₂O)₁₂ to H⁺(H₂O)₁₂. Without them it isn't calculated: its hydration free energy is −1112.5 kJ/mol, which Tissandier and colleagues derived from measurements (as given by Kelly, Cramer and Truhlar, J. Phys. Chem. B 111, 408).", "properties": "Charges, spins and Wiberg's bond orders are of ωB97M-V's orbitals in SMD, in intrinsic atomic orbitals that are built on the free atoms' Hartree–Fock orbitals. The frontier levels are that calculation's too, where the lowest empty one is often a diffuse state, and the dipole is about the centre of mass.", "tests": "Of 464 species that were searched again with twice the starts, 13 came out over 14 kJ/mol lower with outer waters, which is 2.5 powers of ten in a constant, and 13 as much higher. The largest fall was 25 kJ/mol. Of 925 searches of outer waters on ions that had several, 1 ended over 25 kJ/mol above their middle one, or the lower of two. Such a stray is left out, but wouldn't be noticed in a complex with a ligand, which nearly always has only one. In 189 reactions with no outer waters, ωB97M-V/def2-QZVPPD was 2.9 kJ/mol from the main method on average (4.2% of their free energies' mean size). In 189 reactions with no outer waters, ωB97M-V by Psi4 was 0.9 kJ/mol from the main method on average (1.3% of their free energies' mean size).", "runs": "The runs below include those on rival forms, whose warnings needn't apply to the forms that are used."}, "results": [{"model": "with 12 outer waters", "equation": "[TiOCl₃(OH)]²⁻ + Cl⁻ + H⁺ ⇌ [TiOCl₄(H₂O)]²⁻", "known_error": "We found too few measured constants of this sort to check it. As a rough guide, this is the check of our binding constants. Against 553 binding constants that were measured, or follow from measured constants, ωB97M-V's values with 12 outer waters were 2.5 powers of ten off on average (50% of their mean size), with a mean error of +1.8.", "scatter": "Independent searches of one solute's outer waters scatter by about 6 kJ/mol, which here is a standard deviation of about 1.5 in the value.", "log₁₀ K of exchange": {"ωB97M-V": 1.2, "PBE0-D3(BJ)": -1.6, "r²SCAN-D4": -1.6}, "agreement": "The 3 methods differ in sign, and span 2.8, or 233% of ωB97M-V's value. They share the structures and the model of the water, whose errors aren't in that spread."}, {"model": "with no outer waters", "equation": "[TiOCl₃(OH)]²⁻ + Cl⁻ + H⁺ ⇌ [TiOCl₄]²⁻ + H₂O", "known_error": "We found too few measured constants of this sort to check it. As a rough guide, this is the check of our binding constants. Against 553 binding constants that were measured, or follow from measured constants, ωB97M-V's values with no outer waters were 9.3 powers of ten off on average (185% of their mean size), with a mean error of +9.3.", "log₁₀ K of exchange": {"ωB97M-V": 7.2, "PBE0-D3(BJ)": 10.7, "r²SCAN-D4": 9.2, "LC-ωPBE-D3(BJ)": 10.6}, "in_another_continuum": {"ωB97M-V in C-PCM": 4.7}}], "free_energy's_parts_kJ_per_mol": {"ωB97M-V energy in a vacuum": -1486.9, "ωB97M-V SMD solvation": 283.8, "the protons' cited hydration": 1112.5, "B3LYP-D4 nuclear motion, with spin and symmetry": 49.4, "total with no outer waters": -41.2, "ωB97M-V change to the model with outer waters": 34.4, "total with 12 outer waters": -6.8}, "species": [{"species": "[TiOCl₃(OH)]²⁻", "spin": "singlet", "coordination_number": 5, "shape": "distorted square pyramidal", "opposite_each_other": ["Cl and Cl"], "bonds_to_the_centre": [{"donor": "Cl", "B3LYP-D4_lengths_Å": [2.417, 2.434, 2.478], "ωB97M-V_bond_orders": [0.58, 0.56, 0.51]}, {"donor": "O", "B3LYP-D4_lengths_Å": [1.656], "ωB97M-V_bond_orders": [1.84]}, {"donor": "OH", "B3LYP-D4_lengths_Å": [1.92], "ωB97M-V_bond_orders": [0.71]}], "ωB97M-V_charges_e": {"Ti": 1.18, "Cl, on average": -0.63, "OH": -0.54, "O": -0.74}, "most_positive_proton": {"on": "O", "ωB97M-V_charge_e": 0.38, "B3LYP-D4_bond_length_Å": 0.969}, "ωB97M-V_levels_eV": {"highest filled": -9.243, "lowest empty": 0.732}, "ωB97M-V_dipole_D": 2.46, "ωB97M-V_SMD_solvation_energy_kJ_per_mol": -761.5, "CCSD_T1_diagnostic": 0.0243, "B3LYP-D4_zero_point_energy_kJ_per_mol": 48.6, "symmetry_number": 1, "searched": {"relaxations by the learned potential": 528, "constitutions ranked by DFT": 24, "forms that DFT began to relax": 19}, "other_forms": [{"form": "[TiOCl₃(OH)(H₂O)]²⁻", "spin": "singlet", "shape": "octahedral", "donors": {"Cl": 3, "OH": 1, "O": 1, "H₂O": 1}, "free_energy_above_it_with_no_outer_waters_kJ_per_mol": {"ωB97M-V": 6.8, "PBE0-D3(BJ)": 10.1, "r²SCAN-D4": 5.8, "LC-ωPBE-D3(BJ)": 9.5}}], "forms_compared_with_outer_waters": {"about": "Each is from its own search, and as DFT left it. Their free energies are by ωB97M-V and the learned potential's vibrations, and are unsure by about 10 kJ/mol. ", "forms": [{"form": "[TiOCl₃(OH)]²⁻", "spin": "singlet", "shape": "square pyramidal", "donors": {"Cl": 3, "OH": 1, "O": 1}, "free_energy_kJ_per_mol": 0}, {"form": "[TiOCl₃(OH)(H₂O)]²⁻", "spin": "singlet", "shape": "octahedral", "donors": {"Cl": 3, "OH": 1, "O": 1, "H₂O": 1}, "free_energy_kJ_per_mol": 4}]}, "its_clusters_with_outer_waters": [{"hydrogen_bonds_given_to_the_outer_waters": 1, "hydrogen_bonds_taken_from_them": 9, "ωB97M-V_charge_on_them_e": -0.42, "B3LYP-D4_bonds_to_the_centre_Å": {"Cl": [2.424, 2.461, 2.545], "O": [1.647], "OH": [1.873]}, "ωB97M-V_chemical_potential_less_that_with_no_outer_waters_kJ_per_mol": -7.0}]}, {"species": "Cl⁻", "spin": "singlet", "ωB97M-V_most_negative_donor's_charge_e": -1.0, "ωB97M-V_levels_eV": {"highest filled": -8.9, "lowest empty": 2.17}, "ωB97M-V_dipole_D": 0.0, "ωB97M-V_SMD_solvation_energy_kJ_per_mol": -269.7, "CCSD_T1_diagnostic": 0.0066, "B3LYP-D4_zero_point_energy_kJ_per_mol": 0.0, "symmetry_number": 1, "its_clusters_with_outer_waters": [{"hydrogen_bonds_given_to_the_outer_waters": 0, "hydrogen_bonds_taken_from_them": 4, "ωB97M-V_charge_on_them_e": -0.25, "ωB97M-V_chemical_potential_less_that_with_no_outer_waters_kJ_per_mol": -32.2}, {"hydrogen_bonds_given_to_the_outer_waters": 0, "hydrogen_bonds_taken_from_them": 4, "ωB97M-V_charge_on_them_e": -0.27, "ωB97M-V_chemical_potential_less_that_with_no_outer_waters_kJ_per_mol": -30.5}, {"hydrogen_bonds_given_to_the_outer_waters": 0, "hydrogen_bonds_taken_from_them": 4, "ωB97M-V_charge_on_them_e": -0.26, "ωB97M-V_chemical_potential_less_that_with_no_outer_waters_kJ_per_mol": -31.9}]}, {"species": "[TiOCl₄]²⁻", "spin": "singlet", "coordination_number": 5, "shape": "square pyramidal", "opposite_each_other": ["Cl and Cl", "Cl and Cl"], "bonds_to_the_centre": [{"donor": "Cl", "B3LYP-D4_lengths_Å": [2.413, 2.414, 2.414, 2.414], "ωB97M-V_bond_orders": [0.6, 0.59, 0.59, 0.59]}, {"donor": "O", "B3LYP-D4_lengths_Å": [1.639], "ωB97M-V_bond_orders": [1.93]}], "ωB97M-V_charges_e": {"Ti": 1.09, "Cl, on average": -0.6, "O": -0.67}, "ωB97M-V_levels_eV": {"highest filled": -9.087, "lowest empty": 0.454}, "ωB97M-V_dipole_D": 1.94, "ωB97M-V_SMD_solvation_energy_kJ_per_mol": -716.5, "CCSD_T1_diagnostic": 0.0242, "B3LYP-D4_zero_point_energy_kJ_per_mol": 19.1, "symmetry_number": 4, "searched": {"relaxations by the learned potential": 528, "constitutions ranked by DFT": 19, "forms that DFT began to relax": 13}, "B3LYP-D4_harmonic_wavenumbers_cm⁻¹": "45 142 144 160 171 197 228 231 292 312 312 960", "B3LYP-D4_atoms_Å": "Ti 0.000 0.000 0.000; Cl 0.561 -0.002 -2.348; Cl -1.670 1.658 -0.536; Cl 2.273 -0.701 0.408; Cl 0.034 0.947 2.220; O -0.870 -1.377 0.185", "forms_compared_with_outer_waters": {"about": "Each is from its own search, and as DFT left it. Their free energies are by ωB97M-V and the learned potential's vibrations, and are unsure by about 10 kJ/mol. ", "forms": [{"form": "[TiOCl₄(H₂O)]²⁻", "spin": "singlet", "shape": "octahedral", "donors": {"Cl": 4, "O": 1, "H₂O": 1}, "free_energy_kJ_per_mol": 0}, {"form": "[TiOCl₄]²⁻", "spin": "singlet", "shape": "square pyramidal", "donors": {"Cl": 4, "O": 1}, "free_energy_kJ_per_mol": 4}]}, "its_clusters_with_outer_waters": [{"its_form_in_this_cluster": {"form": "[TiOCl₄(H₂O)]²⁻", "spin": "singlet", "shape": "octahedral", "donors": {"Cl": 4, "O": 1, "H₂O": 1}}, "hydrogen_bonds_given_to_the_outer_waters": 2, "hydrogen_bonds_taken_from_them": 7, "ωB97M-V_charge_on_them_e": -0.28, "B3LYP-D4_bonds_to_the_centre_Å": {"Cl": [2.431, 2.436, 2.438, 2.468], "O": [1.641], "H₂O": [2.622]}, "ωB97M-V_chemical_potential_less_that_with_no_outer_waters_kJ_per_mol": -6.2}], "the_first_cluster's_B3LYP-D4_atoms_Å": "Ti 0.000 0.000 0.000; Cl 1.555 -0.383 -1.828; Cl -1.393 1.329 -1.496; Cl 1.761 -0.829 1.517; Cl -1.128 1.005 1.911; O -0.868 -1.391 -0.071; O 1.322 2.252 0.227; H 0.675 2.991 0.294; H 1.783 2.422 -0.622; O 4.463 1.730 3.381; H 5.151 1.898 4.042; H 3.711 1.289 3.857; O -0.441 5.080 -4.913; H -0.212 4.680 -4.040; H -0.564 6.023 -4.725; O 2.612 2.600 -2.295; H 3.515 2.651 -1.878; H 2.420 1.647 -2.393; O 4.573 0.660 0.812; H 4.649 1.023 1.723; H 3.692 0.237 0.810; O 2.835 3.583 2.116; H 2.399 3.023 1.429; H 3.481 2.988 2.563; O -0.186 4.589 0.205; H -0.112 4.538 -0.776; H -1.134 4.496 0.386; O 0.194 3.930 -2.482; H -0.342 3.127 -2.308; H 1.118 3.590 -2.453; O 0.676 2.929 3.796; H 1.400 3.291 3.235; H 0.098 2.454 3.165; O 4.972 2.717 -0.994; H 4.860 3.553 -0.482; H 4.829 1.994 -0.336; O 4.501 5.026 0.498; H 3.967 5.659 -0.003; H 3.864 4.585 1.116; O -2.549 -2.165 2.008; H -1.970 -1.967 1.238; H -2.512 -1.344 2.523; O 2.170 0.641 4.361; H 1.952 0.131 3.555; H 1.609 1.449 4.280"}], "run_times": ["a search by a learned potential (OrbMol-v2, with a cheap continuum), with single points by B3LYP-D4 in C-PCM water in PySCF, 3 runs (3 to 13 atoms): 18 to 227 s each on 8 vCPUs (AMD EPYC).", "relaxation of the likeliest forms by B3LYP-D4 in C-PCM water, in PySCF, 6 runs (9 to 13 atoms): 47 to 341 s each on 8 vCPUs (AMD EPYC, Intel Xeon).", "a search by a learned potential (OrbMol-v2, with a cheap continuum), with single points and forces by B3LYP-D4 in C-PCM water in PySCF, 2 runs (13 to 15 atoms): 199 to 209 s each on 8 vCPUs (AMD EPYC, Intel Xeon).", "a search by a learned potential (OrbMol-v2, with a cheap continuum and a closed-shell stand-in for the centre), with single points and forces by B3LYP-D4 in C-PCM water in PySCF, 2 runs (12 to 13 atoms): 124 to 172 s each on 8 vCPUs (AMD EPYC).", "relaxation of the likeliest forms by B3LYP-D4 in C-PCM water, in PySCF (3 atoms): 17 s on 4 vCPUs (AMD EPYC).", "vibrations by B3LYP-D4 in C-PCM water, in PySCF, 3 runs (3 to 7 atoms): 5 to 157 s each on 4 vCPUs (AMD EPYC).", "def2-TZVPD single points in PySCF, in four functionals in SMD water, and in ωB97M-V also in C-PCM and a vacuum, 7 runs (1 to 10 atoms): 9 to 288 s each on 4 vCPUs (AMD EPYC).", "vibrations by B3LYP-D4 in C-PCM water, in PySCF (10 atoms): 86 s on 16 vCPUs (AMD EPYC).", "a search for forms with more bound waters by a learned potential (OrbMol-v2, with a cheap continuum), with single points by B3LYP-D4 in C-PCM water in PySCF, 2 runs (12 to 13 atoms): 45 to 65 s each on 8 vCPUs (AMD EPYC).", "a search of outer waters by a learned potential (OrbMol-v2, with a cheap continuum), 7 runs (37 to 46 atoms): 401 to 794 s each on 32 vCPUs (AMD EPYC, Intel Xeon).", "relaxation with outer waters by B3LYP-D4 in C-PCM water, in PySCF, 11 runs (37 to 46 atoms): 310 to 1,525 s each on 16 vCPUs (AMD EPYC, Intel Xeon).", "a search of outer waters by a learned potential (OrbMol-v2, with a cheap continuum), with a closed-shell stand-in for the centre, 4 runs (42 to 46 atoms): 468 to 1,187 s each on 32 vCPUs (AMD EPYC, Intel Xeon).", "def2-TZVPD single points in PySCF, in three functionals in SMD water, 4 runs (42 to 46 atoms): 696 to 1,237 s each on 16 vCPUs (AMD EPYC).", "vibrations with outer waters by B3LYP-D4 in C-PCM water, in PySCF, 7 runs (37 to 45 atoms): 642 to 1,650 s each on 32 vCPUs (AMD EPYC, Intel Xeon).", "single point by B3LYP-D4 in C-PCM water, in PySCF (1 atoms): 11 s on 4 vCPUs (AMD EPYC).", "def2-TZVPD single points in PySCF, in three functionals in SMD water, 3 runs (37 atoms): 535 to 639 s each on 8 vCPUs (AMD EPYC, Intel Xeon)."]}